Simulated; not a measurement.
{"material": "amorphous SiO₂/largely crystalline HfO₂ with an oxide layer of 50% Gd and 50% Y", "family": "dipole layers between amorphous silica and largely crystalline hafnia", "design": {"dopant": "Y", "codopant": "Gd", "share": 50}, "added_cations_1e14_per_cm2": {"Gd": 3.63, "Y": 3.63}, "method": "Learned potentials made this structure. NEP89 quenched the two films, and PET-MAD relaxed them, and then, with every mass set to 25 u, melted the middle of the stack at 5000 K, held it at 3200 K for 4.5 ps, cooled it to 1400 K in 9 ps and then to 100 K, and relaxed it. r²SCAN in VASP at 420 eV (PAW, Γ point, dipole correction) then relaxed it for up to 12 steps, towards 0.12 eV/Å. Atoms tagged 0 stayed where the potentials put them, and those tagged 2 moved as one body. A threshold shift is the vacuum step of a blank, which is the same stack with a layer of HfO₂, less this stack's. The learned potential is poor for open 4f shells, so it melted Y in place of Gd, and only the DFT relaxation tells the two apart. There Gd is trivalent, with its 4f electrons held in the core, so their levels are left out of the gap. Our DFT code has no PAW file of Eu, Gd or Yb with 4f in the core, so VASP calculated these cells. The undoped ones are our DFT code's.", "check_against_measurements": "This method missed its check: for six elements, differences between mean shifts were 0.32 V off, where 0.25 was allowed and predicting no change gives 0.44. That supports a large change's direction, and not its size. The other quantities are unchecked. Measured with Gd alone, in other stacks: about −0.35 V from a cap of unknown dose, though +0.11 V without the gate's silicon overlayer (Caraveo-Frescas et al., Applied Physics Letters, 2012). Measured with Y alone, in other stacks: −0.14 V for 0.1 nm of its oxide, and −0.22 V for 0.7 nm (Zheng et al., IEEE Transactions on Electron Devices, 2022).", "limits": "There is no silicon channel, gate metal or fixed charge, and the layer was put at the interface by hand. The potentials have no explicit long-range electrostatics. PET-MAD's energies favour large dipoles more than r²SCAN's do, so it probably exaggerates differences between layers. The slab's free faces can set its gap. The melt's height is fixed by an assumed volume for each oxide, which the added thickness mostly repeats.", "note": "This is one small glass. Its step scatters from glass to glass by 0.6 to 1.2 V, depending on the layer, so only the mean of many is a prediction. A state's shares are of its weight inside VASP's PAW spheres, and another division would give other shares.", "zero_of_the_shifts": "The blank only adds HfO₂ to HfO₂, which should shift nothing, yet its vacuum step lies 0.26 ± 0.05 V from that of the stack with no layer, for an unknown cause. So the zero of these shifts is unsure by about that much, and those from the blank were mostly more negative than the measured ones.", "threshold_shift_of_all_cells_V": {"mean": -0.5, "standard_error": 0.072, "cells": 128, "mean_from_the_stack_with_no_layer": -0.236}, "r2SCAN": {"vacuum_step_hafnia_less_silica_eV": -1.358, "slab_gap_eV": 4.039, "highest_filled_state_shares": {"O": 0.91, "Si": 0.0, "Hf": 0.03, "Y": 0.03, "Gd": 0.02}, "lowest_empty_state_shares": {"O": 0.18, "Si": 0.01, "Hf": 0.37, "Y": 0.39, "Gd": 0.05}, "threshold_shift_V": -0.302, "largest_force_left_eV_per_angstrom": 0.411, "dopants": {"Gd": {"effective_coordination_number": 5.55, "oxygen_bond_angstrom": 2.336, "share_of_its_oxygens_on_Si": 0.48, "share_of_its_oxygens_on_Hf": 0.48}, "Y": {"effective_coordination_number": 4.41, "oxygen_bond_angstrom": 2.227, "share_of_its_oxygens_on_Si": 0.38, "share_of_its_oxygens_on_Hf": 0.5}}, "Si_O_Si_bridges": 41, "oxygens_on_one_Si": 14, "O_O_bonds": 0}, "structure_from_the_learned_potentials": {"cell_angstrom": [10.5, 10.5, 29.0], "elements": "O O O O O O Si O O O O Si O Si O O O O O O Si Si O O O Si O O Si Si O O Si O O O Si Si O O O Si O Si O Si O O O O O Si Si Si O O Si Si O Si O Si O Si O O O Si O O O Si O Hf Hf O O Hf O Hf Hf O O Hf O O Hf O O O O O Hf Hf Hf O O O O O O Hf O Hf O O O Hf O Hf O Hf Hf Hf O O Hf O O O O O O Hf O O O O O O O O Hf O O O Hf Hf O O Hf Hf O O O O O O Y Gd O O O Y Y O Gd Gd O Y O O O Gd", "tags": "01110010100100101010101110010100001011001011010001100111001001001101110112221122112222222111111122212222122211122111112121111222112112212122211111111111111111111111", "positions_angstrom": [[5.513, 0.102, 5.428], [9.884, 0.965, 9.996], [10.38, 6.662, 12.23], [6.517, 6.608, 9.673], [1.048, 9.253, 6.191], [4.401, 6.578, 8.316], [4.341, 3.259, 9.516], [0.268, 1.223, 5.386], [8.879, 2.527, 15.1], [9.171, 1.807, 7.372], [7.974, 6.078, 5.258], [9.936, 1.668, 14.215], [6.774, 4.021, 6.237], [9.333, 6.546, 8.0], [9.704, 1.97, 12.596], [2.059, 8.61, 8.505], [7.799, 7.568, 11.624], [5.366, 3.629, 8.318], [9.127, 6.417, 9.616], [2.837, 3.448, 8.878], [5.337, 7.523, 9.168], [8.251, 4.642, 6.037], [4.906, 4.099, 10.808], [7.419, 4.894, 11.34], [5.73, 3.806, 13.304], [6.03, 10.327, 8.442], [4.247, 4.987, 6.274], [6.713, 0.267, 9.806], [10.263, 1.562, 8.525], [2.736, 8.516, 10.043], [8.074, 7.434, 7.445], [4.642, 2.486, 6.019], [9.298, 1.867, 5.752], [9.106, 3.44, 5.315], [9.708, 0.119, 14.672], [2.879, 0.58, 5.926], [6.723, 0.671, 11.362], [1.275, 6.101, 11.703], [4.71, 0.629, 7.901], [7.489, 8.835, 5.331], [7.677, 10.305, 12.3], [4.408, 0.924, 6.311], [1.97, 7.477, 11.001], [3.815, 0.694, 11.246], [7.22, 0.104, 7.388], [6.239, 3.829, 11.76], [5.75, 8.758, 8.204], [9.016, 5.047, 7.426], [2.831, 7.26, 6.37], [1.321, 2.437, 11.045], [2.852, 10.052, 10.605], [1.318, 0.357, 6.307], [1.547, 7.996, 7.097], [1.433, 3.554, 9.799], [2.062, 5.307, 12.903], [1.267, 5.024, 10.425], [7.268, 7.373, 6.012], [4.265, 6.544, 6.694], [3.496, 7.756, 16.356], [5.257, 3.793, 6.705], [1.049, 0.831, 7.844], [4.718, 8.152, 15.389], [5.643, 7.14, 6.051], [7.098, 10.354, 5.776], [4.282, 1.757, 10.141], [4.342, 8.107, 10.3], [0.276, 7.023, 7.38], [0.152, 1.286, 11.444], [5.924, 8.689, 16.401], [0.251, 3.107, 8.817], [8.124, 0.929, 5.114], [7.812, 6.331, 10.614], [5.849, 2.187, 19.683], [0.437, 1.997, 23.455], [0.438, 7.252, 23.453], [5.69, 3.15, 23.877], [9.144, 10.119, 20.26], [5.525, 3.663, 18.276], [9.191, 8.401, 23.878], [9.188, 9.836, 22.349], [8.939, 8.755, 18.689], [4.134, 5.01, 18.03], [2.182, 8.399, 23.879], [7.437, 7.253, 23.458], [7.437, 0.747, 21.869], [3.936, 0.747, 21.867], [2.187, 4.586, 22.356], [5.688, 8.401, 23.886], [9.188, 5.959, 23.827], [5.686, 4.996, 20.168], [1.081, 1.901, 14.396], [2.183, 4.677, 20.261], [5.705, 9.014, 18.367], [2.503, 8.489, 17.947], [7.503, 1.029, 19.797], [9.161, 5.422, 15.732], [7.441, 3.474, 22.062], [3.937, 5.998, 21.871], [0.44, 5.99, 21.874], [7.328, 4.831, 18.113], [0.439, 3.464, 22.064], [3.937, 7.249, 23.458], [5.684, 0.709, 23.823], [2.186, 9.834, 22.348], [4.324, 9.25, 14.24], [0.437, 8.714, 22.055], [2.19, 5.957, 23.828], [5.689, 4.59, 22.352], [3.827, 2.289, 18.126], [4.02, 0.898, 19.648], [3.952, 10.101, 18.11], [5.687, 9.838, 22.354], [9.191, 4.588, 22.355], [7.631, 5.876, 19.768], [7.11, 7.627, 18.873], [2.057, 3.887, 15.739], [2.441, 2.087, 16.59], [1.935, 7.057, 19.289], [2.185, 3.146, 23.885], [5.622, 10.134, 20.194], [3.938, 3.472, 22.067], [9.053, 1.995, 19.072], [0.83, 8.555, 14.312], [3.732, 5.935, 19.696], [4.292, 7.733, 19.01], [9.186, 0.707, 23.822], [3.938, 8.721, 22.069], [0.437, 0.74, 21.87], [1.868, 10.486, 16.145], [9.461, 7.071, 19.579], [7.436, 6.0, 21.874], [0.214, 4.85, 17.83], [0.118, 9.344, 15.986], [9.188, 3.149, 23.882], [5.686, 5.959, 23.826], [6.512, 2.921, 16.689], [7.438, 2.003, 23.451], [0.456, 5.617, 19.61], [7.436, 8.721, 22.067], [2.186, 0.704, 23.82], [3.936, 1.999, 23.452], [0.349, 0.834, 19.504], [1.094, 1.941, 18.092], [2.203, 0.041, 20.119], [0.641, 10.4, 12.115], [8.935, 8.44, 16.745], [6.798, 2.279, 11.543], [9.189, 4.665, 20.272], [6.314, 8.53, 12.924], [2.283, 10.276, 13.924], [5.583, 7.036, 14.564], [5.237, 0.046, 11.828], [8.057, 8.23, 14.134], [0.8, 5.747, 15.857], [7.61, 6.989, 15.721], [3.186, 1.343, 12.564], [8.903, 3.62, 17.068], [9.666, 8.664, 12.724], [1.013, 7.667, 16.869], [6.112, 2.26, 14.766], [7.415, 10.215, 18.302], [3.968, 2.019, 15.124], [0.276, 9.731, 18.254], [2.703, 3.329, 13.614]]}, "structure_after_r2SCAN": {"cell_angstrom": [10.5, 10.5, 29.0], "elements": "O O O O O O Si O O O O Si O Si O O O O O O Si Si O O O Si O O Si Si O O Si O O O Si Si O O O Si O Si O Si O O O O O Si Si Si O O Si Si O Si O Si O Si O O O Si O O O Si O Hf Hf O O Hf O Hf Hf O O Hf O O Hf O O O O O Hf Hf Hf O O O O O O Hf O Hf O O O Hf O Hf O Hf Hf Hf O O Hf O O O O O O Hf O O O O O O O O Hf O O O Hf Hf O O Hf Hf O O O O O O Y Gd O O O Y Y O Gd Gd O Y O O O Gd", "tags": "01110010100100101010101110010100001011001011010001100111001001001101110112221122112222222111111122212222122211122111112121111222112112212122211111111111111111111111", "positions_angstrom": [[5.513, 0.102, 5.428], [9.884, 1.043, 10.02], [10.302, 6.71, 12.119], [6.5, 6.609, 9.665], [1.048, 9.253, 6.191], [4.401, 6.578, 8.316], [4.332, 3.294, 9.504], [0.268, 1.223, 5.386], [9.008, 3.005, 15.069], [9.171, 1.807, 7.372], [7.974, 6.078, 5.258], [10.016, 2.104, 14.181], [6.774, 4.021, 6.237], [9.333, 6.546, 8.0], [9.767, 2.277, 12.549], [2.059, 8.61, 8.505], [7.744, 7.662, 11.576], [5.366, 3.629, 8.318], [9.109, 6.435, 9.612], [2.837, 3.448, 8.878], [5.322, 7.53, 9.172], [8.251, 4.642, 6.037], [4.848, 4.184, 10.788], [7.393, 4.974, 11.376], [5.6, 3.899, 13.237], [6.03, 10.327, 8.442], [4.247, 4.987, 6.274], [6.712, 0.329, 9.776], [10.263, 1.562, 8.525], [2.734, 8.604, 10.029], [8.074, 7.434, 7.445], [4.642, 2.486, 6.019], [9.298, 1.867, 5.752], [9.106, 3.44, 5.315], [9.757, 0.549, 14.579], [2.879, 0.58, 5.926], [6.747, 0.79, 11.314], [1.227, 6.229, 11.592], [4.71, 0.629, 7.901], [7.489, 8.835, 5.331], [7.743, 10.427, 12.193], [4.408, 0.924, 6.311], [1.876, 7.637, 10.965], [3.832, 0.776, 11.264], [7.22, 0.104, 7.388], [6.197, 3.918, 11.721], [5.75, 8.758, 8.204], [9.016, 5.047, 7.426], [2.831, 7.26, 6.37], [1.354, 2.555, 11.014], [2.879, 10.13, 10.605], [1.318, 0.357, 6.307], [1.547, 7.996, 7.097], [1.425, 3.629, 9.744], [2.124, 5.584, 12.778], [1.275, 5.126, 10.328], [7.268, 7.373, 6.012], [4.265, 6.544, 6.694], [3.204, 8.129, 16.049], [5.257, 3.793, 6.705], [1.049, 0.831, 7.844], [4.557, 8.44, 15.219], [5.643, 7.14, 6.051], [7.098, 10.354, 5.776], [4.316, 1.807, 10.137], [4.322, 8.138, 10.294], [0.276, 7.023, 7.38], [0.157, 1.461, 11.442], [5.617, 9.253, 16.205], [0.252, 3.126, 8.778], [8.124, 0.929, 5.114], [7.798, 6.388, 10.615], [5.665, 3.102, 19.448], [0.273, 2.983, 23.163], [0.274, 8.238, 23.161], [5.526, 4.136, 23.585], [8.925, 11.052, 20.0], [5.378, 4.563, 18.054], [9.027, 9.387, 23.586], [9.024, 10.823, 22.058], [8.642, 9.628, 18.53], [3.978, 5.878, 17.786], [2.018, 9.385, 23.588], [7.273, 8.239, 23.166], [7.273, 1.733, 21.577], [3.772, 1.733, 21.575], [2.023, 5.572, 22.065], [5.524, 9.387, 23.594], [9.024, 6.945, 23.535], [5.554, 5.876, 19.884], [1.172, 2.273, 14.388], [2.025, 5.623, 19.993], [5.529, 9.896, 18.088], [2.41, 9.219, 17.581], [7.287, 1.93, 19.515], [9.247, 6.027, 15.52], [7.277, 4.46, 21.77], [3.773, 6.985, 21.58], [0.276, 6.976, 21.582], [7.199, 5.816, 17.744], [0.275, 4.45, 21.772], [3.773, 8.236, 23.166], [5.52, 1.695, 23.532], [2.022, 10.82, 22.056], [4.178, 9.371, 13.927], [0.273, 9.7, 21.763], [2.026, 6.943, 23.536], [5.525, 5.576, 22.06], [3.6, 3.192, 17.958], [3.849, 1.788, 19.39], [3.807, 10.986, 17.847], [5.523, 10.824, 22.062], [9.027, 5.574, 22.064], [7.484, 6.762, 19.491], [6.854, 8.591, 18.889], [2.13, 4.452, 15.475], [2.346, 2.74, 16.376], [1.862, 8.03, 19.196], [2.021, 4.132, 23.593], [5.471, 11.05, 19.922], [3.774, 4.458, 21.775], [8.877, 2.898, 18.911], [0.601, 8.652, 14.35], [3.582, 6.836, 19.444], [4.154, 8.564, 18.604], [9.022, 1.693, 23.53], [3.774, 9.707, 21.777], [0.273, 1.726, 21.578], [1.762, 10.661, 16.124], [9.264, 7.962, 19.329], [7.272, 6.986, 21.582], [0.254, 5.604, 17.641], [-0.154, 9.71, 15.917], [9.024, 4.135, 23.59], [5.522, 6.945, 23.534], [6.418, 3.64, 16.607], [7.274, 2.989, 23.159], [0.344, 6.62, 19.293], [7.272, 9.707, 21.775], [2.022, 1.69, 23.528], [3.772, 2.985, 23.161], [0.124, 1.664, 19.166], [0.719, 2.686, 17.604], [1.995, 1.026, 19.811], [0.625, 10.583, 12.134], [8.619, 9.0, 16.666], [6.79, 2.4, 11.476], [9.057, 5.601, 19.982], [6.259, 8.696, 12.844], [2.156, 10.469, 13.905], [5.519, 7.271, 14.6], [5.277, 0.157, 11.809], [7.976, 8.528, 14.064], [0.893, 6.461, 15.565], [7.535, 7.312, 15.731], [3.204, 1.472, 12.554], [9.052, 4.284, 16.957], [9.592, 8.766, 12.61], [0.781, 8.209, 16.952], [6.088, 2.573, 14.893], [7.2, 11.136, 17.968], [3.967, 2.39, 15.134], [-0.125, 10.576, 17.96], [2.922, 3.657, 13.422]]}, "run_times": ["melt and quench of 2 cells with the learned potential PET-MAD, 64 runs (164 atoms): 1,919 to 4,267 s each on 4 vCPUs (AMD EPYC, Intel Xeon).", "r²SCAN relaxation in VASP, 128 runs (164 atoms): 941 to 3,904 s each on 16 vCPUs (AMD EPYC, Intel Xeon).", "HSE06 single point in VASP, 4 runs (164 atoms): 1,253 to 2,311 s each on 16 vCPUs (AMD EPYC, Intel Xeon)."]}